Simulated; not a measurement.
{"kind": "a ferroelectric domain wall in a random alloy", "material": "Al₀.₇₄₁Mg₀.₁₃₀Ti₀.₁₃₀N", "phase": "wurtzite (P6₃mc), whose non-polar parent has flat hexagonal layers. That phase is assumed, and needn't be the stable one, nor switch in practice", "condition": "on its own relaxed lattice", "wall": "180° wall on (10-10), the zigzag inversion boundary IDB*", "method": "Plane-wave PAW DFT at 0 K, with no applied field and no zero-point energy, in the DFT code, whose builds are named with the runs below. The main method is r²SCAN+rVV10, on whose forces the structures were relaxed. The periodic cell has 216 sites and two walls, and is 25 Å long. It holds one random arrangement (number 1), with the guests spread evenly over the planes, and its lattice is the single domain's, relaxed in the host's shape. The wall's energy is the mean of four walls, from two cells in which the domains have changed places, so that the alloy's local preference for either domain cancels. One wall was then put at four places, 2.7 Å apart, which climbing elastic bands join, with the wall held flat, so that all the rows of atoms in one plane reverse together. A wall that moves row by row meets lower barriers. The learned potential PET-MAD proposed starts and steps. It relaxed 6 shaken copies of each single domain, 11 of each place of the wall and several starting paths for each band, and DFT tried the lowest. A copy of a single domain in which a row had reversed wasn't counted, though in a rich alloy one can be lower. The values in r²SCAN, PBEsol, LDA and HSE06 are single points on the main method's structures, stretched as each one's lattice of the pure host is, which tend to agree better than separate relaxations would. In a rich alloy the pure host's stretch leaves the other methods under stress. The DFT code's energies are on a shifted 2×2×1 k-mesh, at a cutoff of 540 eV (510 in HSE06). Its search for lower electronic states was on for each of those points, which were closed shells, without spin.", "numerical_checks": "One arrangement in a small cell is only a sample. Along one series of AlScN the wall's energy strayed from a smooth trend by up to about 20%. Barriers hold only for the cell that is named, since in AlN eight lone defects' effects on one changed by 100% of their mean size, on average, in a cell of twice the area.", "series": ["The 180° wall on (10-10), the zigzag inversion boundary IDB*, in AlN alloyed with Mg and Ti in the ratio 1:1, in arrangement 1, changing the share of its Al that is replaced", "The 180° wall on (10-10), the zigzag inversion boundary IDB*, in AlN with about 25% of its Al replaced, in arrangement 1, changing the guests"], "lab_check": "No measured barrier or binding energy was found, nor any directly measured wall energy, so those are unchecked. The main method met five of six marks on walls' structure and gap, which were set beforehand. At GaN's (10-10) wall one domain's Ga layers lie 7.5 pm along c from the other's N layers, against a measured 8 ± 1 (7% less), and the wall expands by 4.7 pm, against 0 ± 4, which is the miss (1.7% of the planes' spacing; Labat et al., doi:10.1021/acsnano.5b03857). That plane is lower than (11-20), as is seen. The gap there is unchanged within 0.4%, where luminescence suggests a fall of 0.55% (arXiv:1607.04036). That met its mark only barely, so small changes of a gap shouldn't be trusted. In GaN with 31% Sc, the steps between facing columns are 2% larger for the metals, and 15% smaller for N, than those imaged in a film that its authors modelled at that share (arXiv:2312.08645).", "wall_energy_mJ_per_m2": {"r²SCAN+rVV10": 191, "r²SCAN": 182, "PBEsol": 182, "LDA": 192, "HSE06": 180}, "mean_barrier_of_the_three_steps_in_both_directions_mJ_per_m2": {"r²SCAN+rVV10": 368, "r²SCAN": 368, "PBEsol": 340, "LDA": 355, "HSE06": 365}, "agreement": "The methods agree on the sign of the wall's energy, and span 6% of the largest value. The methods agree on the sign of the mean barrier to one step of the wall, and span 8% of the largest value.", "frame": "The wall lies in the xy plane, with the domain A above it and B below, and a step moves it upwards, so that B grows. From the non-polar parent, A's cations are shifted against its anions towards +x, and B's towards −x, and at a 90° wall both towards +z as well. A row is a line of atoms along x.", "steps": [{"band": 1, "cations_in_the_rows_that_reverse": {"Al": 9, "Ti": 2, "Mg": 1}, "barrier_upwards_and_downwards_eV": {"r²SCAN+rVV10": [1.76, 2.231], "r²SCAN": [1.76, 2.228], "PBEsol": [1.603, 2.058], "LDA": [1.647, 2.107], "HSE06": [1.719, 2.195]}}, {"band": 2, "cations_in_the_rows_that_reverse": {"Al": 8, "Mg": 2, "Ti": 2}, "barrier_upwards_and_downwards_eV": {"r²SCAN+rVV10": [2.319, 2.172], "r²SCAN": [2.329, 2.185], "PBEsol": [2.188, 2.05], "LDA": [2.23, 2.097], "HSE06": [2.341, 2.185]}}, {"band": 3, "cations_in_the_rows_that_reverse": {"Al": 9, "Mg": 2, "Ti": 1}, "barrier_upwards_and_downwards_eV": {"r²SCAN+rVV10": [2.361, 2.209], "r²SCAN": [2.368, 2.221], "PBEsol": [2.184, 2.042], "LDA": [2.258, 2.111], "HSE06": [2.33, 2.183]}}], "in_r²SCAN+rVV10": {"lattice_Å": {"a": 3.17, "c": 4.983}, "shift_between_the_domains_as_a_share_of_the_pure_host's": 0.957, "wall's_area_in_the_cell_Å2": 94.8, "pure_host's_wall_energy_mJ_per_m2": 257, "bonds_and_charges": {"about": "An ion's neighbours are the counter-ions within 1.27 times the mean of its three shortest bonds.", "in_a_single_domain": {"Al": {"ions_by_number_of_neighbours": {"4": 80}, "shortest_mean_longest_bond_Å": [1.785, 1.897, 2.007], "least_and_most_Bader_charge": [2.49, 2.5]}, "N": {"least_and_most_Bader_charge": [-2.5, -1.91]}, "Mg": {"ions_by_number_of_neighbours": {"4": 14}, "shortest_mean_longest_bond_Å": [1.961, 2.045, 2.145], "least_and_most_Bader_charge": [1.69, 1.7]}, "Ti": {"ions_by_number_of_neighbours": {"4": 14}, "shortest_mean_longest_bond_Å": [1.813, 1.928, 2.093], "least_and_most_Bader_charge": [2.03, 2.07]}}, "within_2.9_Å_of_the_walls": {"Al": {"ions_by_number_of_neighbours": {"4": 35}, "shortest_mean_longest_bond_Å": [1.776, 1.892, 1.996], "least_and_most_Bader_charge": [2.49, 2.51]}, "N": {"least_and_most_Bader_charge": [-2.51, -1.99]}, "Mg": {"ions_by_number_of_neighbours": {"4": 6}, "shortest_mean_longest_bond_Å": [1.963, 2.047, 2.255], "least_and_most_Bader_charge": [1.69, 1.7]}, "Ti": {"ions_by_number_of_neighbours": {"4": 7}, "shortest_mean_longest_bond_Å": [1.801, 1.926, 1.984], "least_and_most_Bader_charge": [2.04, 2.07]}}}}, "gap_on_the_k-mesh,_which_misses_Γ,_in_a_single_domain_and_with_the_walls_eV": {"r²SCAN+rVV10": [2.2, 2.23], "HSE06": [3.16, 3.19]}, "structure_in_r²SCAN+rVV10": {"about": "The atoms within 2.9 Å of the plane where the domains were joined, in Å.", "cell": [[9.966, 0.0, 0.0], [0.0, 9.509, 0.0], [-0.011, 1.568, 24.745]], "atoms": ["Al -0.326 6.291 -1.846", "N 2.813 6.475 -1.797", "Al -0.290 -0.008 -1.883", "N 2.744 -0.030 -1.824", "Al -0.328 3.216 -1.859", "N 2.793 3.074 -1.884", "Al 4.615 6.296 -1.826", "N 7.678 6.321 -1.867", "Ti 4.653 0.012 -1.808", "N 7.715 0.020 -1.892", "Al 4.625 3.188 -1.849", "N 7.710 3.168 -1.882", "Al 2.099 7.890 -0.957", "N 0.115 7.913 -0.907", "Al 2.093 1.609 -1.022", "N 0.208 1.583 -1.123", "Mg 2.195 4.767 -0.936", "N 0.038 4.765 -0.883", "Ti 7.289 7.924 -0.940", "N 5.312 7.905 -0.934", "Al 7.240 1.623 -0.970", "N 5.286 1.582 -0.982", "Al 7.189 4.711 -0.970", "N 5.254 4.753 -0.987", "Al 0.283 7.926 0.996", "N 2.222 7.910 0.940", "Mg 0.188 1.586 0.922", "N 2.305 1.450 0.824", "Al 0.343 4.751 0.976", "N 2.178 4.870 1.058", "Al 5.303 7.927 0.993", "N 7.239 7.965 0.996", "Al 5.365 1.615 0.953", "N 7.321 1.582 0.904", "Al 5.259 4.721 0.917", "N 7.229 4.736 0.921", "Ti 2.775 9.531 1.816", "N -0.274 9.395 1.940", "Mg 2.800 3.162 1.816", "N -0.271 3.276 1.913", "Al 2.822 6.337 1.824", "N -0.294 6.357 1.891", "Al 7.844 9.574 1.900", "N 4.759 9.514 1.812", "Al 7.836 3.166 1.867", "N 4.819 3.156 1.703", "Ti 7.766 6.291 1.874", "N 4.752 6.355 1.821"]}, "run_times": ["r²SCAN+rVV10 relaxation of the unit cell, with starts or steps proposed by the learned potential PET-MAD, and its Berry phases (4 atoms): 26 s on 8 vCPUs (AMD EPYC).", "r²SCAN+rVV10 relaxations and elastic bands of a clean wall in the DFT code, with starts or steps proposed by the learned potential PET-MAD (36 atoms): 259 s on 8 vCPUs (AMD EPYC).", "r²SCAN+rVV10 single points, with a search for lower electronic states (36 atoms): 39 s on 8 vCPUs (AMD EPYC).", "r²SCAN+rVV10 relaxations of the alloy's two single domains, in the DFT code, with starts or steps proposed by the learned potential PET-MAD (216 atoms): 416 s on 16 vCPUs (AMD EPYC).", "r²SCAN+rVV10 relaxations of the alloy with the wall at one place, in the DFT code, with starts or steps proposed by the learned potential PET-MAD, 5 runs (216 atoms): 239 to 356 s each on 16 vCPUs (AMD EPYC).", "r²SCAN+rVV10 elastic bands of one step of the wall, in the DFT code, with starts or steps proposed by the learned potential PET-MAD, 3 runs (216 atoms): 980 to 2,742 s each on 16 vCPUs (AMD EPYC).", "r²SCAN+rVV10 single points, with a search for lower electronic states (216 atoms): 1,517 s on 16 vCPUs (AMD EPYC).", "r²SCAN relaxation of the unit cell, with starts or steps proposed by the learned potential PET-MAD, and its Berry phases (4 atoms): 22 s on 8 vCPUs (AMD EPYC).", "r²SCAN single points, with a search for lower electronic states (216 atoms): 1,340 s on 16 vCPUs (AMD EPYC).", "PBEsol relaxation of the unit cell, with starts or steps proposed by the learned potential PET-MAD, and its Berry phases (4 atoms): 20 s on 8 vCPUs (AMD EPYC).", "PBEsol single points, with a search for lower electronic states (216 atoms): 339 s on 16 vCPUs (AMD EPYC).", "LDA relaxation of the unit cell, with starts or steps proposed by the learned potential PET-MAD, and its Berry phases (4 atoms): 17 s on 8 vCPUs (AMD EPYC).", "LDA single points, with a search for lower electronic states (216 atoms): 379 s on 16 vCPUs (AMD EPYC).", "HSE06 relaxation of the unit cell, with starts or steps proposed by the learned potential PET-MAD (4 atoms): 19 s on 8 vCPUs (AMD EPYC).", "HSE06 single points, with a search for lower electronic states (216 atoms): 169 s on one H200."]}